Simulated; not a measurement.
{"series": "On LaF₃(0001), SiL₄ hands one L to one La atom, and leaves with one of the surface's halogen atoms", "what_changes": "the ligand L", "about": "These values are gathered from the members' own records, and the series may have further members that aren't given here. A pair of members is compared in the methods that have both. The methods disagree on it if two put it in opposite orders, each by more than any stated margin, and it's otherwise too close to tell if one is within that margin. Signs are counted likewise. A percentage is null where the mean size is within the margin. Agreement between methods doesn't show that they're right.", "quantities": [{"quantity": "the barrier from the lowest earlier minimum on the surface to the saddle, in eV", "methods_and_checks": ["A model of a step in thermal atomic layer etching. Materials and reagents are varied systematically, so this pair needn't be a known or workable etch. A star marks what is bound to the surface. Each gas is the one written molecule, though some would condense or form dimers, as those of Al and Ga do strongly. Plane-wave PAW DFT on slabs in the DFT code, with no zero-point terms. A learned potential proposed the structures, r²SCAN+rVV10 converged them, and any other method is a single point on those. This sort missed our check against the temperatures at which chlorosilanes begin to exchange Cl for F on fluoride powders, which tests only an order. Over 14 cases, the path's highest point over the free reagent in r²SCAN+rVV10 put 16 of 22 like pairs (73%) in the measured order, where the mark was 75% and chance gives 50%. No other reagent or sort of surface was tested. Si(CH₃)₄, which doesn't react, lay above SiCl₄ on 5 of the 5 fluorides that have both values, where the mark was 5 of 6. No single step's measured barrier was found. RPBE has no dispersion term, so can put a state that dispersion binds, as it does a large adsorbed molecule, far too high. The methods' agreement is therefore also counted without it. A search with twice the effort and another seed led DFT to a highest saddle or a product over 0.1 eV lower in 8 of 28 repeated cases (by up to 1.19 eV), and to another sort of outcome in 3. On bare oxides alone, it found a lower one in 4 of 7. "], "members": [{"member": "Br", "note": "F* + SiBr₄ → Br* + SiFBr₃. Si goes to a bridging F of the same La atom.", "r²SCAN+rVV10": 0.31, "HSE06-D3(BJ)": 0.26, "rev-vdW-DF2": 0.4, "RPBE": 0.65, "ωB97M-V": 0.27}, {"member": "CH₃", "note": "F* + Si(CH₃)₄ → CH₃* + SiF(CH₃)₃. Si goes to a bridging F of the same La atom. Its own record lists a doubt.", "r²SCAN+rVV10": 2.11, "HSE06-D3(BJ)": 2.13, "rev-vdW-DF2": 2.13, "RPBE": 2.39, "ωB97M-V": 2.13}, {"member": "Cl", "note": "F* + SiCl₄ → Cl* + SiFCl₃. Si goes to a bridging F of the same La atom. Its own record lists a doubt.", "r²SCAN+rVV10": 0.37, "HSE06-D3(BJ)": 0.36, "rev-vdW-DF2": 0.4, "RPBE": 0.68, "ωB97M-V": 0.39}, {"member": "I", "note": "F* + SiI₄ → I* + SiFI₃. Si goes to a bridging F that isn't bonded to that La atom. Its own record lists a doubt.", "r²SCAN+rVV10": 0.53, "HSE06-D3(BJ)": 0.51, "rev-vdW-DF2": 0.53, "RPBE": 0.88, "ωB97M-V": 0.43}], "agreement": {"margin": 0.03, "all methods but RPBE": {"on_each_member's_sign": {"agree": 4, "disagree": 0}, "on_each_pair's_order": {"agree": 5, "disagree": 0, "too_close_to_tell": 1}}, "all methods": {"on_each_member's_sign": {"agree": 4, "disagree": 0}, "on_each_pair's_order": {"agree": 5, "disagree": 0, "too_close_to_tell": 1}}, "HSE06-D3(BJ) against r²SCAN+rVV10": {"on_each_member's_sign": {"agree": 4, "disagree": 0}, "on_each_pair's_order": {"agree": 6, "disagree": 0}, "mean_difference": -0.015, "mean_absolute_difference_as_percent_of_the_mean_size": 3.0, "mean_absolute_difference_in_changes_between_members_as_percent_of_their_mean_size": 4.0}, "rev-vdW-DF2 against r²SCAN+rVV10": {"on_each_member's_sign": {"agree": 4, "disagree": 0}, "on_each_pair's_order": {"agree": 5, "disagree": 0, "too_close_to_tell": 1}, "mean_difference": 0.035, "mean_absolute_difference_as_percent_of_the_mean_size": 4.2, "mean_absolute_difference_in_changes_between_members_as_percent_of_their_mean_size": 5.0}, "ωB97M-V against r²SCAN+rVV10": {"on_each_member's_sign": {"agree": 4, "disagree": 0}, "on_each_pair's_order": {"agree": 6, "disagree": 0}, "mean_difference": -0.025, "mean_absolute_difference_as_percent_of_the_mean_size": 5.4, "mean_absolute_difference_in_changes_between_members_as_percent_of_their_mean_size": 7.6}, "RPBE against r²SCAN+rVV10": {"on_each_member's_sign": {"agree": 4, "disagree": 0}, "on_each_pair's_order": {"agree": 5, "disagree": 0, "too_close_to_tell": 1}, "mean_difference": 0.32, "mean_absolute_difference_as_percent_of_the_mean_size": 38.6, "mean_absolute_difference_in_changes_between_members_as_percent_of_their_mean_size": 4.3}}}, {"quantity": "the largest rise on the whole way from the reactants to the products, any desorption included, in eV", "methods_and_checks": ["A model of a step in thermal atomic layer etching. Materials and reagents are varied systematically, so this pair needn't be a known or workable etch. A star marks what is bound to the surface. Each gas is the one written molecule, though some would condense or form dimers, as those of Al and Ga do strongly. Plane-wave PAW DFT on slabs in the DFT code, with no zero-point terms. A learned potential proposed the structures, r²SCAN+rVV10 converged them, and any other method is a single point on those. This sort missed our check against the temperatures at which chlorosilanes begin to exchange Cl for F on fluoride powders, which tests only an order. Over 14 cases, the path's highest point over the free reagent in r²SCAN+rVV10 put 16 of 22 like pairs (73%) in the measured order, where the mark was 75% and chance gives 50%. No other reagent or sort of surface was tested. Si(CH₃)₄, which doesn't react, lay above SiCl₄ on 5 of the 5 fluorides that have both values, where the mark was 5 of 6. No single step's measured barrier was found. RPBE has no dispersion term, so can put a state that dispersion binds, as it does a large adsorbed molecule, far too high. The methods' agreement is therefore also counted without it. A search with twice the effort and another seed led DFT to a highest saddle or a product over 0.1 eV lower in 8 of 28 repeated cases (by up to 1.19 eV), and to another sort of outcome in 3. On bare oxides alone, it found a lower one in 4 of 7. "], "members": [{"member": "Br", "note": "F* + SiBr₄ → Br* + SiFBr₃. Si goes to a bridging F of the same La atom.", "r²SCAN+rVV10": 0.67, "HSE06-D3(BJ)": 0.81, "rev-vdW-DF2": 0.51, "RPBE": 0.99, "ωB97M-V": 0.72}, {"member": "CH₃", "note": "F* + Si(CH₃)₄ → CH₃* + SiF(CH₃)₃. Si goes to a bridging F of the same La atom. A rearrangement probably hides the desorption's cost, so it may be far too low. Its own record lists a doubt.", "r²SCAN+rVV10": 2.11, "HSE06-D3(BJ)": 2.13, "rev-vdW-DF2": 2.13, "RPBE": 2.98, "ωB97M-V": 2.13}, {"member": "Cl", "note": "No reliable value was found."}, {"member": "I", "note": "F* + SiI₄ → I* + SiFI₃. Si goes to a bridging F that isn't bonded to that La atom. Its own record lists a doubt.", "r²SCAN+rVV10": 0.85, "HSE06-D3(BJ)": 1.09, "rev-vdW-DF2": 0.67, "RPBE": 1.26, "ωB97M-V": 0.91}], "agreement": {"margin": 0.03, "all methods but RPBE": {"on_each_member's_sign": {"agree": 3, "disagree": 0}, "on_each_pair's_order": {"agree": 3, "disagree": 0}}, "all methods": {"on_each_member's_sign": {"agree": 3, "disagree": 0}, "on_each_pair's_order": {"agree": 3, "disagree": 0}}, "HSE06-D3(BJ) against r²SCAN+rVV10": {"on_each_member's_sign": {"agree": 3, "disagree": 0}, "on_each_pair's_order": {"agree": 3, "disagree": 0}, "mean_difference": 0.133, "mean_absolute_difference_as_percent_of_the_mean_size": 11.0, "mean_absolute_difference_in_changes_between_members_as_percent_of_their_mean_size": 15.3}, "rev-vdW-DF2 against r²SCAN+rVV10": {"on_each_member's_sign": {"agree": 3, "disagree": 0}, "on_each_pair's_order": {"agree": 3, "disagree": 0}, "mean_difference": -0.107, "mean_absolute_difference_as_percent_of_the_mean_size": 9.9, "mean_absolute_difference_in_changes_between_members_as_percent_of_their_mean_size": 13.9}, "ωB97M-V against r²SCAN+rVV10": {"on_each_member's_sign": {"agree": 3, "disagree": 0}, "on_each_pair's_order": {"agree": 3, "disagree": 0}, "mean_difference": 0.0433, "mean_absolute_difference_as_percent_of_the_mean_size": 3.6, "mean_absolute_difference_in_changes_between_members_as_percent_of_their_mean_size": 2.8}, "RPBE against r²SCAN+rVV10": {"on_each_member's_sign": {"agree": 3, "disagree": 0}, "on_each_pair's_order": {"agree": 3, "disagree": 0}, "mean_difference": 0.533, "mean_absolute_difference_as_percent_of_the_mean_size": 44.1, "mean_absolute_difference_in_changes_between_members_as_percent_of_their_mean_size": 38.2}}}, {"quantity": "the saddle's energy from the gas, in eV", "methods_and_checks": ["A model of a step in thermal atomic layer etching. Materials and reagents are varied systematically, so this pair needn't be a known or workable etch. A star marks what is bound to the surface. Each gas is the one written molecule, though some would condense or form dimers, as those of Al and Ga do strongly. Plane-wave PAW DFT on slabs in the DFT code, with no zero-point terms. A learned potential proposed the structures, r²SCAN+rVV10 converged them, and any other method is a single point on those. This sort missed our check against the temperatures at which chlorosilanes begin to exchange Cl for F on fluoride powders, which tests only an order. Over 14 cases, the path's highest point over the free reagent in r²SCAN+rVV10 put 16 of 22 like pairs (73%) in the measured order, where the mark was 75% and chance gives 50%. No other reagent or sort of surface was tested. Si(CH₃)₄, which doesn't react, lay above SiCl₄ on 5 of the 5 fluorides that have both values, where the mark was 5 of 6. No single step's measured barrier was found. RPBE has no dispersion term, so can put a state that dispersion binds, as it does a large adsorbed molecule, far too high. The methods' agreement is therefore also counted without it. A search with twice the effort and another seed led DFT to a highest saddle or a product over 0.1 eV lower in 8 of 28 repeated cases (by up to 1.19 eV), and to another sort of outcome in 3. On bare oxides alone, it found a lower one in 4 of 7. "], "members": [{"member": "Br", "note": "F* + SiBr₄ → Br* + SiFBr₃. Si goes to a bridging F of the same La atom.", "r²SCAN+rVV10": -0.36, "HSE06-D3(BJ)": -0.6, "rev-vdW-DF2": -0.11, "RPBE": 0.99, "ωB97M-V": -0.43}, {"member": "CH₃", "note": "F* + Si(CH₃)₄ → CH₃* + SiF(CH₃)₃. Si goes to a bridging F of the same La atom. Its own record lists a doubt.", "r²SCAN+rVV10": 1.58, "HSE06-D3(BJ)": 1.53, "rev-vdW-DF2": 1.76, "RPBE": 2.98, "ωB97M-V": 1.58}, {"member": "Cl", "note": "F* + SiCl₄ → Cl* + SiFCl₃. Si goes to a bridging F of the same La atom. Its own record lists a doubt.", "r²SCAN+rVV10": -0.26, "HSE06-D3(BJ)": -0.4, "rev-vdW-DF2": -0.04, "RPBE": 0.99, "ωB97M-V": -0.31}, {"member": "I", "note": "F* + SiI₄ → I* + SiFI₃. Si goes to a bridging F that isn't bonded to that La atom. Its own record lists a doubt.", "r²SCAN+rVV10": -0.25, "HSE06-D3(BJ)": -0.57, "rev-vdW-DF2": -0.09, "RPBE": 1.26, "ωB97M-V": -0.41}], "agreement": {"margin": 0.03, "all methods but RPBE": {"on_each_member's_sign": {"agree": 4, "disagree": 0}, "on_each_pair's_order": {"agree": 4, "disagree": 0, "too_close_to_tell": 2}}, "all methods": {"on_each_member's_sign": {"agree": 1, "disagree": 3}, "on_each_pair's_order": {"agree": 3, "disagree": 1, "too_close_to_tell": 2}}, "HSE06-D3(BJ) against r²SCAN+rVV10": {"on_each_member's_sign": {"agree": 4, "disagree": 0}, "on_each_pair's_order": {"agree": 4, "disagree": 0, "too_close_to_tell": 2}, "mean_difference": -0.188, "mean_absolute_difference_as_percent_of_the_mean_size": 30.6, "mean_absolute_difference_in_changes_between_members_as_percent_of_their_mean_size": 15.6}, "rev-vdW-DF2 against r²SCAN+rVV10": {"on_each_member's_sign": {"agree": 4, "disagree": 0}, "on_each_pair's_order": {"agree": 4, "disagree": 0, "too_close_to_tell": 2}, "mean_difference": 0.202, "mean_absolute_difference_as_percent_of_the_mean_size": 33.1, "mean_absolute_difference_in_changes_between_members_as_percent_of_their_mean_size": 5.3}, "ωB97M-V against r²SCAN+rVV10": {"on_each_member's_sign": {"agree": 4, "disagree": 0}, "on_each_pair's_order": {"agree": 4, "disagree": 0, "too_close_to_tell": 2}, "mean_difference": -0.07, "mean_absolute_difference_as_percent_of_the_mean_size": 11.4, "mean_absolute_difference_in_changes_between_members_as_percent_of_their_mean_size": 8.6}, "RPBE against r²SCAN+rVV10": {"on_each_member's_sign": {"agree": 1, "disagree": 3}, "on_each_pair's_order": {"agree": 4, "disagree": 0, "too_close_to_tell": 2}, "mean_difference": 1.38, "mean_absolute_difference_as_percent_of_the_mean_size": 224.9, "mean_absolute_difference_in_changes_between_members_as_percent_of_their_mean_size": 14.2}}}, {"quantity": "the adsorption energy, in eV", "methods_and_checks": ["A model of a step in thermal atomic layer etching. Materials and reagents are varied systematically, so this pair needn't be a known or workable etch. A star marks what is bound to the surface. Each gas is the one written molecule, though some would condense or form dimers, as those of Al and Ga do strongly. Plane-wave PAW DFT on slabs in the DFT code, with no zero-point terms. A learned potential proposed the structures, r²SCAN+rVV10 converged them, and any other method is a single point on those. This sort missed our check against the temperatures at which chlorosilanes begin to exchange Cl for F on fluoride powders, which tests only an order. Over 14 cases, the path's highest point over the free reagent in r²SCAN+rVV10 put 16 of 22 like pairs (73%) in the measured order, where the mark was 75% and chance gives 50%. No other reagent or sort of surface was tested. Si(CH₃)₄, which doesn't react, lay above SiCl₄ on 5 of the 5 fluorides that have both values, where the mark was 5 of 6. No single step's measured barrier was found. RPBE has no dispersion term, so can put a state that dispersion binds, as it does a large adsorbed molecule, far too high. The methods' agreement is therefore also counted without it. A search with twice the effort and another seed led DFT to a highest saddle or a product over 0.1 eV lower in 8 of 28 repeated cases (by up to 1.19 eV), and to another sort of outcome in 3. On bare oxides alone, it found a lower one in 4 of 7. "], "members": [{"member": "Br", "note": "F* + SiBr₄ → Br* + SiFBr₃.", "r²SCAN+rVV10": -0.67, "HSE06-D3(BJ)": -0.86, "rev-vdW-DF2": -0.52, "RPBE": 0.34, "ωB97M-V": -0.71}, {"member": "CH₃", "note": "F* + Si(CH₃)₄ → CH₃* + SiF(CH₃)₃. Its own record lists a doubt.", "r²SCAN+rVV10": -0.53, "HSE06-D3(BJ)": -0.6, "rev-vdW-DF2": -0.37, "RPBE": 0.59, "ωB97M-V": -0.55}, {"member": "Cl", "note": "F* + SiCl₄ → Cl* + SiFCl₃. The gas is bound as an adduct, by its Si to the surface's F. Its own record lists a doubt.", "r²SCAN+rVV10": -0.63, "HSE06-D3(BJ)": -0.76, "rev-vdW-DF2": -0.42, "RPBE": 0.73, "ωB97M-V": -0.7}, {"member": "I", "note": "F* + SiI₄ → I* + SiFI₃. Its own record lists a doubt.", "r²SCAN+rVV10": -0.78, "HSE06-D3(BJ)": -1.09, "rev-vdW-DF2": -0.61, "RPBE": 0.38, "ωB97M-V": -0.84}], "agreement": {"margin": 0.03, "all methods but RPBE": {"on_each_member's_sign": {"agree": 4, "disagree": 0}, "on_each_pair's_order": {"agree": 5, "disagree": 0, "too_close_to_tell": 1}}, "all methods": {"on_each_member's_sign": {"agree": 0, "disagree": 4}, "on_each_pair's_order": {"agree": 3, "disagree": 2, "too_close_to_tell": 1}}, "HSE06-D3(BJ) against r²SCAN+rVV10": {"on_each_member's_sign": {"agree": 4, "disagree": 0}, "on_each_pair's_order": {"agree": 6, "disagree": 0}, "mean_difference": -0.175, "mean_absolute_difference_as_percent_of_the_mean_size": 26.8, "mean_absolute_difference_in_changes_between_members_as_percent_of_their_mean_size": 98.7}, "rev-vdW-DF2 against r²SCAN+rVV10": {"on_each_member's_sign": {"agree": 4, "disagree": 0}, "on_each_pair's_order": {"agree": 6, "disagree": 0}, "mean_difference": 0.173, "mean_absolute_difference_as_percent_of_the_mean_size": 26.4, "mean_absolute_difference_in_changes_between_members_as_percent_of_their_mean_size": 24.1}, "ωB97M-V against r²SCAN+rVV10": {"on_each_member's_sign": {"agree": 4, "disagree": 0}, "on_each_pair's_order": {"agree": 5, "disagree": 0, "too_close_to_tell": 1}, "mean_difference": -0.0475, "mean_absolute_difference_as_percent_of_the_mean_size": 7.3, "mean_absolute_difference_in_changes_between_members_as_percent_of_their_mean_size": 21.5}, "RPBE against r²SCAN+rVV10": {"on_each_member's_sign": {"agree": 0, "disagree": 4}, "on_each_pair's_order": {"agree": 4, "disagree": 2}, "mean_difference": 1.16, "mean_absolute_difference_as_percent_of_the_mean_size": 178.2, "mean_absolute_difference_in_changes_between_members_as_percent_of_their_mean_size": 138.0}}}, {"quantity": "the reaction energy, in eV", "methods_and_checks": ["A model of a step in thermal atomic layer etching. Materials and reagents are varied systematically, so this pair needn't be a known or workable etch. A star marks what is bound to the surface. Each gas is the one written molecule, though some would condense or form dimers, as those of Al and Ga do strongly. Plane-wave PAW DFT on slabs in the DFT code, with no zero-point terms. A learned potential proposed the structures, r²SCAN+rVV10 converged them, and any other method is a single point on those. This sort missed our check against the temperatures at which chlorosilanes begin to exchange Cl for F on fluoride powders, which tests only an order. Over 14 cases, the path's highest point over the free reagent in r²SCAN+rVV10 put 16 of 22 like pairs (73%) in the measured order, where the mark was 75% and chance gives 50%. No other reagent or sort of surface was tested. Si(CH₃)₄, which doesn't react, lay above SiCl₄ on 5 of the 5 fluorides that have both values, where the mark was 5 of 6. No single step's measured barrier was found. RPBE has no dispersion term, so can put a state that dispersion binds, as it does a large adsorbed molecule, far too high. The methods' agreement is therefore also counted without it. A search with twice the effort and another seed led DFT to a highest saddle or a product over 0.1 eV lower in 8 of 28 repeated cases (by up to 1.19 eV), and to another sort of outcome in 3. On bare oxides alone, it found a lower one in 4 of 7. "], "members": [{"member": "Br", "note": "F* + SiBr₄ → Br* + SiFBr₃.", "r²SCAN+rVV10": -0.78, "HSE06-D3(BJ)": -0.83, "rev-vdW-DF2": -0.63, "RPBE": -0.41, "ωB97M-V": -0.83}, {"member": "CH₃", "note": "F* + Si(CH₃)₄ → CH₃* + SiF(CH₃)₃. Its own record lists a doubt.", "r²SCAN+rVV10": 1.35, "HSE06-D3(BJ)": 1.33, "rev-vdW-DF2": 1.38, "RPBE": 1.51, "ωB97M-V": 1.35}, {"member": "Cl", "note": "F* + SiCl₄ → Cl* + SiFCl₃. Its own record lists a doubt.", "r²SCAN+rVV10": -0.7, "HSE06-D3(BJ)": -0.73, "rev-vdW-DF2": -0.58, "RPBE": -0.4, "ωB97M-V": -0.74}, {"member": "I", "note": "F* + SiI₄ → I* + SiFI₃. Its own record lists a doubt.", "r²SCAN+rVV10": -0.72, "HSE06-D3(BJ)": -0.8, "rev-vdW-DF2": -0.55, "RPBE": -0.31, "ωB97M-V": -0.8}], "agreement": {"margin": 0.03, "all methods but RPBE": {"on_each_member's_sign": {"agree": 4, "disagree": 0}, "on_each_pair's_order": {"agree": 4, "disagree": 0, "too_close_to_tell": 2}}, "all methods": {"on_each_member's_sign": {"agree": 4, "disagree": 0}, "on_each_pair's_order": {"agree": 3, "disagree": 1, "too_close_to_tell": 2}}, "HSE06-D3(BJ) against r²SCAN+rVV10": {"on_each_member's_sign": {"agree": 4, "disagree": 0}, "on_each_pair's_order": {"agree": 4, "disagree": 0, "too_close_to_tell": 2}, "mean_difference": -0.045, "mean_absolute_difference_as_percent_of_the_mean_size": 5.1, "mean_absolute_difference_in_changes_between_members_as_percent_of_their_mean_size": 3.1}, "rev-vdW-DF2 against r²SCAN+rVV10": {"on_each_member's_sign": {"agree": 4, "disagree": 0}, "on_each_pair's_order": {"agree": 5, "disagree": 0, "too_close_to_tell": 1}, "mean_difference": 0.117, "mean_absolute_difference_as_percent_of_the_mean_size": 13.2, "mean_absolute_difference_in_changes_between_members_as_percent_of_their_mean_size": 7.0}, "ωB97M-V against r²SCAN+rVV10": {"on_each_member's_sign": {"agree": 4, "disagree": 0}, "on_each_pair's_order": {"agree": 4, "disagree": 0, "too_close_to_tell": 2}, "mean_difference": -0.0425, "mean_absolute_difference_as_percent_of_the_mean_size": 4.8, "mean_absolute_difference_in_changes_between_members_as_percent_of_their_mean_size": 3.9}, "RPBE against r²SCAN+rVV10": {"on_each_member's_sign": {"agree": 4, "disagree": 0}, "on_each_pair's_order": {"agree": 4, "disagree": 0, "too_close_to_tell": 2}, "mean_difference": 0.31, "mean_absolute_difference_as_percent_of_the_mean_size": 34.9, "mean_absolute_difference_in_changes_between_members_as_percent_of_their_mean_size": 12.8}}}]}